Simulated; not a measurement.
{"formula": "HfPd2Zn2", "space_group": "C2/c", "property": "relaxed structure and formation energy", "method": {"name": "r²SCAN", "program": "dft", "known_error": "On alloys and other crystals with few anions or none in our tests, it missed measured formation enthalpies by 0.05 eV per atom and volumes by 1.5% on average. Its competing phases and elements may have used any of our builds. Put on one zero, their energies agreed within 0.13 meV per atom in nine of ten, but about one magnetic run in fifty ended in another state."}, "notes": ["A learned potential took the relaxation's first steps, and DFT finished it. No distortion of lower symmetry was looked for, except any that an order of spins or orbitals brings, so the crystal may be unstable against one.", "The values with spin–orbit coupling rest on a further run, with no atom moved. All the others leave it out.", "The hull is built from a list of measured and predicted phases of these elements, in the same method. Most of those were relaxed by a learned potential and then loosely by DFT, which in a few left the potential's cell as it was.", "In our tests the cohesive energies of 22 transition metals missed by 0.4 eV per atom on average, and a compound carries its elements' errors in proportion.", "The states at the Fermi level are averaged over about 0.1 eV.", "The formation energy is relative to hcp Hf, fcc Pd (ferromagnetic in r²SCAN, unlike the real metal; the moments lower that metal by about 10 meV per Pd atom) and hcp Zn.", "Our list of phases has no other structure of this formula, so none was compared."], "structure": {"cell": {"a": 9.956, "b": 4.72, "c": 7.099, "beta": 111.49}, "sites": [["Hf", "4e", 0, 0.1667, 0.25], ["Pd", "8f", 0.1045, 0.3287, 0.9564], ["Zn", "8f", 0.2022, 0.1867, 0.6573]], "relaxed_in": "r²SCAN", "before_relaxation": {"source": "a calculated one from the Alexandria database", "space_group": "C2/c", "cell": {"a": 10.009, "b": 4.752, "c": 7.217, "beta": 111.59}, "sites": [["Hf", "4e", 0, 0.175, 0.25], ["Pd", "8f", 0.1035, 0.3222, 0.956], ["Zn", "8f", 0.1999, 0.1904, 0.6569]]}}, "values": {"formation_energy_eV_per_atom": -0.527, "energy_above_hull_meV_per_atom": 63, "cohesive_energy_eV_per_atom": 4.03, "band_gap_eV": 0.0, "states_at_fermi_level_per_eV_per_atom": 0.35, "unenhanced_sommerfeld_coefficient_mJ_per_K2_per_mol_of_atoms": 0.82, "density_g_per_cm3": 11.17, "volume_Å3_per_atom": 15.52, "magnetic_order": "none", "formation_energy_with_spin_orbit_eV_per_atom": -0.527, "band_gap_with_spin_orbit_eV": 0.0, "states_at_fermi_level_with_spin_orbit_per_eV_per_atom": 0.34, "dimensions_of_bonding": 3, "is_polar": false, "nearest_neighbours_Å": {"Pd–Zn": 2.68, "Hf–Pd": 2.75}, "neighbours": {"Hf": "6 Pd (2 at 2.75, 2 at 2.76 and 2 at 2.79 Å) and 6 Zn (2 at 2.86, 2 at 2.87 and 2 at 2.88 Å) [anticuboctahedron]", "Pd": "6 Zn at 2.68 to 2.94 Å, 3 Hf (1 at 2.75, 1 at 2.76 and 1 at 2.79 Å) and 3 Pd (1 at 2.83, 1 at 2.88 and 1 at 2.91 Å) [anticuboctahedron]", "Zn": "6 Pd at 2.68 to 2.94 Å, 3 Zn (2 at 2.70 and 1 at 2.79 Å) and 3 Hf (1 at 2.86, 1 at 2.87 and 1 at 2.88 Å) [anticuboctahedron]"}, "shortest_distances_of_other_pairs_Å": {"Hf–Hf": 3.88}, "lowest_mixture_of_other_formulas": [{"formula": "HfPd2Zn", "space_group": "Pmmn", "share_of_atoms": 0.571, "formation_energy_eV_per_atom": -0.699, "structure_is_from": "OQMD"}, {"formula": "Hf6Pd8Zn15", "space_group": "Fm-3m", "share_of_atoms": 0.276, "formation_energy_eV_per_atom": -0.483, "structure_is_by_analogy": true}, {"formula": "PdZn3", "space_group": "I4/mmm", "share_of_atoms": 0.152, "formation_energy_eV_per_atom": -0.376, "structure_is_from": "the Materials Project"}], "energy_above_that_mixture_meV_per_atom": 63}, "notes_on_the_results": {"notes": ["No lower state came from starting with parallel or opposed spins."]}, "run_times": {"relaxation_and_ground_state": ["The learned potential PET-MAD, first guess at the structure, which DFT may not use (10 atoms): 13 s on 4 vCPUs (Intel Xeon).", "r²SCAN single point, 2 runs (10 atoms): 20 s (240 k-points, light settings) and 27 s (60 k-points, spin-polarised) on 4 vCPUs (Intel Xeon).", "r²SCAN single point, 9 runs: from 8 s (10 atoms, 240 k-points, spin-polarised, light settings) to 34 s (20 atoms, 120 k-points, spin-polarised, light settings) on 16 vCPUs, summing to 2.7 min.", "r²SCAN relaxation (10 atoms, 240 k-points, 7 steps): 16 s on 16 vCPUs (AMD EPYC).", "r²SCAN single point with band energies (10 atoms, 288 k-points, bands at 424 k-points): 18 s on 16 vCPUs (AMD EPYC).", "r²SCAN single point with density of states (10 atoms, 135 k-points, 1,080-point k-mesh for the density of states): 11 s on 16 vCPUs (AMD EPYC).", "r²SCAN+SOC single point with density of states (10 atoms, 135 k-points, 1,080-point k-mesh for the density of states): 49 s on 16 vCPUs (AMD EPYC).", "Together these used 72 vCPU-minutes."]}}